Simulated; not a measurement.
{"formula": "NaH2PO4·H2O", "space_group": "Pna2_1", "property": "Raman spectrum", "method": {"name": "harmonic modes at Γ, from force constants, Born charges and Raman tensors by perturbation theory in r²SCAN, with Placzek's formula for a powder's areas at 532 nm and 300 K, off resonance", "program": "The DFT code, with our own scripts for the modes, their symmetries and their areas", "known_error": "In our tests on 40 insulators, half of 110 measured Raman lines were met within 1.4%, and nine in ten within 7%; the line of largest area was the one that is measured strongest in 8 of 10 crystals (whose spectra we took from memory), and no efficiency was set against a measured one."}, "notes": ["Strongest means of largest area. Widths aren't calculated, and a narrow line may stand taller.", "Only a few kinds of bond are examined in naming a mode's motion, so it may also stretch others.", "Stability away from Γ wasn't calculated.", "The remaining notes are on the crystal's structure and ground state.", "The gap in r²SCAN is typically 20 to 30% too narrow, by our tests."], "caution": "The crystal's structure or ground state is in some doubt; see the notes after the results.", "values": {"lines_allowed_by_symmetry": 129, "strongest_line_cm-1": 3563, "strongest_line_percent_of_area": 16, "strongest_line_efficiency_1e-9_per_cm_per_sr": 34, "total_efficiency_1e-9_per_cm_per_sr": 210, "lines": [{"frequency_cm-1": 61, "symmetry": "A2", "area_percent_of_strongest": "<1", "kinetic_energy_and_motion": "O 77%"}, {"frequency_cm-1": 79, "symmetry": "A1", "area_percent_of_strongest": 3, "kinetic_energy_and_motion": "O 70%, P 26%; shifts H₂PO₄ groups"}, {"frequency_cm-1": 80, "symmetry": "A2", "area_percent_of_strongest": "<1", "kinetic_energy_and_motion": "O 68%, P 16%"}, {"frequency_cm-1": 87, "symmetry": "B2", "area_percent_of_strongest": "<1", "kinetic_energy_and_motion": "O 76%"}, {"frequency_cm-1": 90, "symmetry": "A2", "area_percent_of_strongest": "<1", "kinetic_energy_and_motion": "O 67%, Na 23%"}, {"frequency_cm-1": 98, "symmetry": "A1", "area_percent_of_strongest": "<1", "kinetic_energy_and_motion": "O 68%, Na 16%"}, {"frequency_cm-1": 101, "symmetry": "B1", "area_percent_of_strongest": "<1", "kinetic_energy_and_motion": "O 65%, P 18%"}, {"frequency_cm-1": 107, "symmetry": "B1", "area_percent_of_strongest": "<1", "kinetic_energy_and_motion": "O 85%; turns H₂PO₄ groups"}, {"frequency_cm-1": 108, "symmetry": "A1", "area_percent_of_strongest": 1, "kinetic_energy_and_motion": "O 57%, Na 34%"}, {"frequency_cm-1": 109, "symmetry": "A2", "area_percent_of_strongest": "<1", "kinetic_energy_and_motion": "Na 49%, O 39%"}, {"frequency_cm-1": 109, "symmetry": "B2", "area_percent_of_strongest": "<1", "kinetic_energy_and_motion": "O 75%"}, {"frequency_cm-1": 120, "symmetry": "B2", "area_percent_of_strongest": "<1", "kinetic_energy_and_motion": "O 58%, Na 35%"}, {"frequency_cm-1": 121, "symmetry": "A1", "area_percent_of_strongest": "<1", "kinetic_energy_and_motion": "O 64%, Na 31%"}, {"frequency_cm-1": 130, "symmetry": "A2", "area_percent_of_strongest": "<1", "kinetic_energy_and_motion": "O 58%, Na 39%"}, {"frequency_cm-1": 135, "symmetry": "B2", "area_percent_of_strongest": "<1", "kinetic_energy_and_motion": "O 54%, Na 38%"}, {"frequency_cm-1": 136, "symmetry": "B1", "area_percent_of_strongest": "<1", "kinetic_energy_and_motion": "O 47%, Na 40%"}, {"frequency_cm-1": 140, "symmetry": "A1", "area_percent_of_strongest": "<1", "kinetic_energy_and_motion": "Na 78%, O 19%"}, {"frequency_cm-1": 146, "symmetry": "B1", "area_percent_of_strongest": "<1", "kinetic_energy_and_motion": "O 60%, Na 22%, P 16%"}, {"frequency_cm-1": 149, "symmetry": "B2", "area_percent_of_strongest": "<1", "kinetic_energy_and_motion": "O 91%; shifts H₂O groups"}, {"frequency_cm-1": 153, "symmetry": "A2", "area_percent_of_strongest": "<1", "kinetic_energy_and_motion": "Na 56%, O 41%"}, {"frequency_cm-1": 155, "symmetry": "B1", "area_percent_of_strongest": "<1", "kinetic_energy_and_motion": "O 86%; shifts H₂O groups"}, {"frequency_cm-1": 162, "symmetry": "A2", "area_percent_of_strongest": 6, "kinetic_energy_and_motion": "O 70%, Na 17%"}, {"frequency_cm-1": 163, "symmetry": "A1", "area_percent_of_strongest": 1, "kinetic_energy_and_motion": "O 66%, Na 28%; shifts H₂O groups"}, {"frequency_cm-1": 165, "symmetry": "B2", "area_percent_of_strongest": "<1", "kinetic_energy_and_motion": "O 71%"}, {"frequency_cm-1": 166, "symmetry": "A2", "area_percent_of_strongest": "<1", "kinetic_energy_and_motion": "O 78%; shifts H₂O groups"}, {"frequency_cm-1": 169, "symmetry": "B2", "area_percent_of_strongest": "<1", "kinetic_energy_and_motion": "Na 54%, O 44%"}, {"frequency_cm-1": 176, "symmetry": "B1", "area_percent_of_strongest": "<1", "kinetic_energy_and_motion": "Na 71%, O 26%"}, {"frequency_cm-1": 177, "symmetry": "B1", "area_percent_of_strongest": "<1", "kinetic_energy_and_motion": "O 87%"}, {"frequency_cm-1": 181, "symmetry": "A1", "area_percent_of_strongest": "<1", "kinetic_energy_and_motion": "O 71%, Na 20%"}, {"frequency_cm-1": 191, "symmetry": "A1", "area_percent_of_strongest": 4, "kinetic_energy_and_motion": "O 76%, Na 20%; turns H₂PO₄ groups"}, {"frequency_cm-1": 192, "symmetry": "B2", "area_percent_of_strongest": "<1", "kinetic_energy_and_motion": "O 72%, P 15%"}, {"frequency_cm-1": 194, "symmetry": "B1", "area_percent_of_strongest": "<1", "kinetic_energy_and_motion": "O 79%"}, {"frequency_cm-1": 200, "symmetry": "A2", "area_percent_of_strongest": "<1", "kinetic_energy_and_motion": "O 76%; shifts H₂O groups"}, {"frequency_cm-1": 204, "symmetry": "A1", "area_percent_of_strongest": 7, "kinetic_energy_and_motion": "O 72%"}, {"frequency_cm-1": 206, "symmetry": "A2", "area_percent_of_strongest": "<1", "kinetic_energy_and_motion": "O 51%, Na 38%"}, {"frequency_cm-1": 207, "symmetry": "B1", "area_percent_of_strongest": "<1", "kinetic_energy_and_motion": "O 69%, Na 21%"}, {"frequency_cm-1": 213, "symmetry": "B2", "area_percent_of_strongest": "<1", "kinetic_energy_and_motion": "O 55%, Na 35%"}, {"frequency_cm-1": 215, "symmetry": "A1", "area_percent_of_strongest": 2, "kinetic_energy_and_motion": "O 78%; shifts H₂O groups"}, {"frequency_cm-1": 233, "symmetry": "B1", "area_percent_of_strongest": "<1", "kinetic_energy_and_motion": "O 63%, Na 30%; shifts H₂O groups"}, {"frequency_cm-1": 236, "symmetry": "B2", "area_percent_of_strongest": "<1", "kinetic_energy_and_motion": "O 59%, Na 35%"}, {"frequency_cm-1": 239, "symmetry": "A2", "area_percent_of_strongest": "<1", "kinetic_energy_and_motion": "O 79%, P 15%"}, {"frequency_cm-1": 241, "symmetry": "A2", "area_percent_of_strongest": "<1", "kinetic_energy_and_motion": "O 60%, Na 31%"}, {"frequency_cm-1": 244, "symmetry": "B1", "area_percent_of_strongest": "<1", "kinetic_energy_and_motion": "Na 59%, O 37%"}, {"frequency_cm-1": 251, "symmetry": "A1", "area_percent_of_strongest": 2, "kinetic_energy_and_motion": "O 62%, Na 30%"}, {"frequency_cm-1": 269, "symmetry": "B2", "area_percent_of_strongest": "<1", "kinetic_energy_and_motion": "O 53%, Na 35%"}, {"frequency_cm-1": 378, "symmetry": "B1", "area_percent_of_strongest": 5, "kinetic_energy_and_motion": "O 91%; bends H₂PO₄ groups"}, {"frequency_cm-1": 381, "symmetry": "A1", "area_percent_of_strongest": 8, "kinetic_energy_and_motion": "O 93%; bends H₂PO₄ groups"}, {"frequency_cm-1": 388, "symmetry": "B2", "area_percent_of_strongest": "<1", "kinetic_energy_and_motion": "O 91%; bends H₂PO₄ groups"}, {"frequency_cm-1": 389, "symmetry": "A2", "area_percent_of_strongest": "<1", "kinetic_energy_and_motion": "O 94%; bends H₂PO₄ groups"}, {"frequency_cm-1": 391, "symmetry": "A1", "area_percent_of_strongest": 3, "kinetic_energy_and_motion": "O 94%; bends H₂PO₄ groups"}, {"frequency_cm-1": 404, "symmetry": "A2", "area_percent_of_strongest": 2, "kinetic_energy_and_motion": "O 90%; bends H₂PO₄ groups"}, {"frequency_cm-1": 419, "symmetry": "B2", "area_percent_of_strongest": 3, "kinetic_energy_and_motion": "O 90%; bends H₂PO₄ groups"}, {"frequency_cm-1": 425, "symmetry": "B1", "area_percent_of_strongest": 2, "kinetic_energy_and_motion": "O 80%; bends H₂PO₄ groups"}, {"frequency_cm-1": 489, "symmetry": "A1", "area_percent_of_strongest": 5, "kinetic_energy_and_motion": "O 46%, H 41%; bends H₂PO₄ groups"}, {"frequency_cm-1": 495, "symmetry": "B1", "area_percent_of_strongest": "<1", "kinetic_energy_and_motion": "O 62%, H 19%, P 18%; bends H₂PO₄ groups"}, {"frequency_cm-1": 497, "symmetry": "B2", "area_percent_of_strongest": 2, "kinetic_energy_and_motion": "O 60%, P 20%, H 19%; bends H₂PO₄ groups"}, {"frequency_cm-1": 497, "symmetry": "A2", "area_percent_of_strongest": "<1", "kinetic_energy_and_motion": "O 47%, H 34%, P 19%; bends H₂PO₄ groups"}, {"frequency_cm-1": 503, "symmetry": "A2", "area_percent_of_strongest": 3, "kinetic_energy_and_motion": "O 66%, P 20%; bends H₂PO₄ groups"}, {"frequency_cm-1": 512, "symmetry": "A1", "area_percent_of_strongest": 9, "kinetic_energy_and_motion": "O 72%, P 24%; bends H₂PO₄ groups"}, {"frequency_cm-1": 513, "symmetry": "B1", "area_percent_of_strongest": 2, "kinetic_energy_and_motion": "O 64%, H 21%; bends H₂PO₄ groups"}, {"frequency_cm-1": 514, "symmetry": "B2", "area_percent_of_strongest": 3, "kinetic_energy_and_motion": "H 56%, O 34%"}, {"frequency_cm-1": 529, "symmetry": "B2", "area_percent_of_strongest": 4, "kinetic_energy_and_motion": "O 73%, P 17%; bends H₂PO₄ groups"}, {"frequency_cm-1": 536, "symmetry": "A2", "area_percent_of_strongest": 11, "kinetic_energy_and_motion": "O 70%, P 17%; bends H₂PO₄ groups"}, {"frequency_cm-1": 544, "symmetry": "B2", "area_percent_of_strongest": 2, "kinetic_energy_and_motion": "O 45%, H 38%, P 16%; bends H₂PO₄ groups"}, {"frequency_cm-1": 548, "symmetry": "A2", "area_percent_of_strongest": 1, "kinetic_energy_and_motion": "H 50%, O 37%"}, {"frequency_cm-1": 552, "symmetry": "A1", "area_percent_of_strongest": 5, "kinetic_energy_and_motion": "O 48%, H 39%; bends H₂PO₄ groups"}, {"frequency_cm-1": 554, "symmetry": "B1", "area_percent_of_strongest": 2, "kinetic_energy_and_motion": "O 72%, P 23%; bends H₂PO₄ groups"}, {"frequency_cm-1": 562, "symmetry": "A1", "area_percent_of_strongest": "<1", "kinetic_energy_and_motion": "O 57%, H 29%; bends H₂PO₄ groups"}, {"frequency_cm-1": 568, "symmetry": "B1", "area_percent_of_strongest": "<1", "kinetic_energy_and_motion": "H 68%, O 29%; turns H₂O groups"}, {"frequency_cm-1": 598, "symmetry": "A1", "area_percent_of_strongest": "<1", "kinetic_energy_and_motion": "H 95%; turns H₂O groups"}, {"frequency_cm-1": 606, "symmetry": "B1", "area_percent_of_strongest": "<1", "kinetic_energy_and_motion": "H 91%; turns H₂O groups"}, {"frequency_cm-1": 608, "symmetry": "A2", "area_percent_of_strongest": "<1", "kinetic_energy_and_motion": "H 96%; turns H₂O groups"}, {"frequency_cm-1": 631, "symmetry": "B2", "area_percent_of_strongest": "<1", "kinetic_energy_and_motion": "H 88%; turns H₂O groups"}, {"frequency_cm-1": 658, "symmetry": "A2", "area_percent_of_strongest": "<1", "kinetic_energy_and_motion": "H 91%; turns H₂O groups"}, {"frequency_cm-1": 665, "symmetry": "B2", "area_percent_of_strongest": "<1", "kinetic_energy_and_motion": "H 87%; turns H₂O groups"}, {"frequency_cm-1": 669, "symmetry": "A1", "area_percent_of_strongest": "<1", "kinetic_energy_and_motion": "H 90%; turns H₂O groups"}, {"frequency_cm-1": 692, "symmetry": "B1", "area_percent_of_strongest": "<1", "kinetic_energy_and_motion": "H 82%, O 18%; turns H₂O groups"}, {"frequency_cm-1": 875, "symmetry": "B2", "area_percent_of_strongest": "<1", "kinetic_energy_and_motion": "O 83%; stretches P–O symmetrically"}, {"frequency_cm-1": 889, "symmetry": "A2", "area_percent_of_strongest": "<1", "kinetic_energy_and_motion": "O 64%, H 26%; stretches P–O symmetrically"}, {"frequency_cm-1": 890, "symmetry": "B1", "area_percent_of_strongest": "<1", "kinetic_energy_and_motion": "H 56%, O 42%"}, {"frequency_cm-1": 893, "symmetry": "A1", "area_percent_of_strongest": 23, "kinetic_energy_and_motion": "H 68%, O 28%; bends H₂PO₄ groups"}, {"frequency_cm-1": 894, "symmetry": "B1", "area_percent_of_strongest": "<1", "kinetic_energy_and_motion": "O 48%, H 46%"}, {"frequency_cm-1": 899, "symmetry": "B2", "area_percent_of_strongest": "<1", "kinetic_energy_and_motion": "H 93%; bends H₂PO₄ groups"}, {"frequency_cm-1": 904, "symmetry": "A2", "area_percent_of_strongest": "<1", "kinetic_energy_and_motion": "H 68%, O 31%; bends H₂PO₄ groups"}, {"frequency_cm-1": 908, "symmetry": "A1", "area_percent_of_strongest": 45, "kinetic_energy_and_motion": "O 62%, H 28%; stretches P–O symmetrically"}, {"frequency_cm-1": 937, "symmetry": "A1", "area_percent_of_strongest": "<1", "kinetic_energy_and_motion": "H 82%; bends H₂PO₄ groups"}, {"frequency_cm-1": 940, "symmetry": "B2", "area_percent_of_strongest": "<1", "kinetic_energy_and_motion": "H 80%, O 15%; bends H₂PO₄ groups"}, {"frequency_cm-1": 945, "symmetry": "A2", "area_percent_of_strongest": 1, "kinetic_energy_and_motion": "O 53%, P 35%; stretches P–O antisymmetrically"}, {"frequency_cm-1": 947, "symmetry": "B1", "area_percent_of_strongest": "<1", "kinetic_energy_and_motion": "H 77%, O 16%; bends H₂PO₄ groups"}, {"frequency_cm-1": 950, "symmetry": "A2", "area_percent_of_strongest": 1, "kinetic_energy_and_motion": "H 83%; bends H₂PO₄ groups"}, {"frequency_cm-1": 968, "symmetry": "B2", "area_percent_of_strongest": 5, "kinetic_energy_and_motion": "O 55%, P 36%; stretches P–O antisymmetrically"}, {"frequency_cm-1": 972, "symmetry": "B1", "area_percent_of_strongest": 4, "kinetic_energy_and_motion": "O 50%, P 32%, H 18%; stretches P–O antisymmetrically"}, {"frequency_cm-1": 975, "symmetry": "A1", "area_percent_of_strongest": 8, "kinetic_energy_and_motion": "O 53%, P 31%, H 16%; stretches P–O antisymmetrically"}, {"frequency_cm-1": 989, "symmetry": "A1", "area_percent_of_strongest": 41, "kinetic_energy_and_motion": "O 65%, P 29%; stretches P–O"}, {"frequency_cm-1": 1048, "symmetry": "B1", "area_percent_of_strongest": 1, "kinetic_energy_and_motion": "O 58%, P 33%; stretches P–O"}, {"frequency_cm-1": 1063, "symmetry": "A2", "area_percent_of_strongest": "<1", "kinetic_energy_and_motion": "O 58%, P 34%; stretches P–O"}, {"frequency_cm-1": 1097, "symmetry": "B2", "area_percent_of_strongest": "<1", "kinetic_energy_and_motion": "O 62%, P 35%; stretches P–O symmetrically"}, {"frequency_cm-1": 1168, "symmetry": "B1", "area_percent_of_strongest": 1, "kinetic_energy_and_motion": "O 54%, P 38%; stretches P–O"}, {"frequency_cm-1": 1172, "symmetry": "A1", "area_percent_of_strongest": 9, "kinetic_energy_and_motion": "O 56%, P 42%; stretches P–O"}, {"frequency_cm-1": 1177, "symmetry": "B2", "area_percent_of_strongest": 2, "kinetic_energy_and_motion": "O 54%, P 42%; stretches P–O antisymmetrically"}, {"frequency_cm-1": 1184, "symmetry": "A2", "area_percent_of_strongest": 1, "kinetic_energy_and_motion": "O 56%, P 41%; stretches P–O"}, {"frequency_cm-1": 1265, "symmetry": "B2", "area_percent_of_strongest": "<1", "kinetic_energy_and_motion": "H 91%; bends H₂PO₄ groups"}, {"frequency_cm-1": 1269, "symmetry": "A1", "area_percent_of_strongest": 1, "kinetic_energy_and_motion": "H 92%; bends H₂PO₄ groups"}, {"frequency_cm-1": 1272, "symmetry": "A2", "area_percent_of_strongest": "<1", "kinetic_energy_and_motion": "H 91%; bends H₂PO₄ groups"}, {"frequency_cm-1": 1292, "symmetry": "B1", "area_percent_of_strongest": "<1", "kinetic_energy_and_motion": "H 87%; bends H₂PO₄ groups"}, {"frequency_cm-1": 1294, "symmetry": "B2", "area_percent_of_strongest": "<1", "kinetic_energy_and_motion": "H 92%; bends H₂PO₄ groups"}, {"frequency_cm-1": 1307, "symmetry": "A2", "area_percent_of_strongest": "<1", "kinetic_energy_and_motion": "H 89%; bends H₂PO₄ groups"}, {"frequency_cm-1": 1310, "symmetry": "A1", "area_percent_of_strongest": "<1", "kinetic_energy_and_motion": "H 90%; bends H₂PO₄ groups"}, {"frequency_cm-1": 1312, "symmetry": "B1", "area_percent_of_strongest": "<1", "kinetic_energy_and_motion": "H 85%; bends H₂PO₄ groups"}, {"frequency_cm-1": 1687, "symmetry": "A1", "area_percent_of_strongest": "<1", "kinetic_energy_and_motion": "H 93%; bends H₂O groups"}, {"frequency_cm-1": 1689, "symmetry": "B1", "area_percent_of_strongest": "<1", "kinetic_energy_and_motion": "H 93%; bends H₂O groups"}, {"frequency_cm-1": 1699, "symmetry": "B2", "area_percent_of_strongest": "<1", "kinetic_energy_and_motion": "H 94%; bends H₂O groups"}, {"frequency_cm-1": 1701, "symmetry": "A2", "area_percent_of_strongest": "<1", "kinetic_energy_and_motion": "H 94%; bends H₂O groups"}, {"frequency_cm-1": 2799, "symmetry": "A1", "area_percent_of_strongest": 56, "kinetic_energy_and_motion": "H 93%; stretches O–H"}, {"frequency_cm-1": 2806, "symmetry": "B2", "area_percent_of_strongest": 19, "kinetic_energy_and_motion": "H 93%; stretches O–H"}, {"frequency_cm-1": 2829, "symmetry": "B1", "area_percent_of_strongest": 5, "kinetic_energy_and_motion": "H 93%; stretches O–H"}, {"frequency_cm-1": 2850, "symmetry": "A2", "area_percent_of_strongest": 31, "kinetic_energy_and_motion": "H 93%; stretches O–H"}, {"frequency_cm-1": 2916, "symmetry": "A1", "area_percent_of_strongest": 37, "kinetic_energy_and_motion": "H 93%; stretches O–H"}, {"frequency_cm-1": 2957, "symmetry": "A2", "area_percent_of_strongest": 35, "kinetic_energy_and_motion": "H 93%; stretches O–H"}, {"frequency_cm-1": 2987, "symmetry": "B1", "area_percent_of_strongest": 4, "kinetic_energy_and_motion": "H 94%; stretches O–H"}, {"frequency_cm-1": 3029, "symmetry": "B2", "area_percent_of_strongest": 21, "kinetic_energy_and_motion": "H 93%; stretches O–H"}, {"frequency_cm-1": 3563, "symmetry": "A1", "area_percent_of_strongest": 100, "kinetic_energy_and_motion": "H 95%; stretches O–H"}, {"frequency_cm-1": 3563, "symmetry": "B2", "area_percent_of_strongest": 3, "kinetic_energy_and_motion": "H 95%; stretches O–H"}, {"frequency_cm-1": 3569, "symmetry": "A2", "area_percent_of_strongest": "<1", "kinetic_energy_and_motion": "H 95%; stretches O–H"}, {"frequency_cm-1": 3570, "symmetry": "B1", "area_percent_of_strongest": "<1", "kinetic_energy_and_motion": "H 95%; stretches O–H"}, {"frequency_cm-1": 3627, "symmetry": "A1", "area_percent_of_strongest": 32, "kinetic_energy_and_motion": "H 93%; stretches O–H"}, {"frequency_cm-1": 3628, "symmetry": "B1", "area_percent_of_strongest": 2, "kinetic_energy_and_motion": "H 94%; stretches O–H"}, {"frequency_cm-1": 3634, "symmetry": "B2", "area_percent_of_strongest": "<1", "kinetic_energy_and_motion": "H 93%; stretches O–H antisymmetrically"}, {"frequency_cm-1": 3638, "symmetry": "A2", "area_percent_of_strongest": 17, "kinetic_energy_and_motion": "H 93%; stretches O–H antisymmetrically"}], "optical_modes_by_where_symmetry_allows_them": {"Raman": "33A2", "Raman and infrared": "32A1 + 32B1 + 32B2"}, "mean_electronic_permittivity": 2.2}, "structure": {"cell": {"a": 7.567, "b": 7.823, "c": 7.344}, "sites": [["Na", "4a", 0.0015, 0.0154, 0], ["H", "4a", 0.0521, 0.3913, 0.0197], ["H", "4a", 0.1929, 0.7323, 0.7712], ["H", "4a", 0.2128, 0.6607, 0.1347], ["H", "4a", 0.2226, 0.4086, 0.2571], ["P", "4a", 0.1251, 0.3765, 0.7354], ["O", "4a", 0.0425, 0.5462, 0.1546], ["O", "4a", 0.076, 0.2984, 0.9281], ["O", "4a", 0.1657, 0.2119, 0.6195], ["O", "4a", 0.163, 0.8534, 0.7687], ["O", "4a", 0.2202, 0.9953, 0.2471]], "relaxed_in": "r²SCAN", "starting_structure": "a calculated one from the Materials Project"}, "ground_state": {"method": "r²SCAN", "program": "dft", "energy_above_hull_meV_per_atom": 1, "magnetic_order": "none"}, "notes_on_the_results": {"notes": ["In the vibration at 3563 cm⁻¹, with the largest move of an atom taken as 0.1 Å, the first-order changes of length include 0.00 to +0.11 Å for O–H (0.97 to 1.01 Å long, and changing most at 0.97).", "For the three strongest lines, the sites with at least 15% of the kinetic energy are: H2 (88%) in the A1 line at 3563 cm⁻¹; H3 (65%) and H1 (28%) in the A1 line at 2799 cm⁻¹; O2 (29%), H3 (24%) and O3 (21%) in the A1 line at 908 cm⁻¹. An element's sites are numbered in the structure's order.", "Polar modes are given at their transverse frequencies, with only the Raman area that is scattered within about 15 cm⁻¹ of those. Their longitudinal and oblique waves scatter at other frequencies, up to 3655 cm⁻¹, and are left out of the lines, the total and the shares.", "The remaining notes are on the crystal's structure and ground state.", "Learned potentials relaxed some other structures of this formula and put them higher, and DFT didn't calculate them, so one may still be lower."]}, "run_times": {"this_property": ["r²SCAN DFPT Γ-point phonons, permittivity and Born charges with their ground state (44 atoms, 3×3×3 k-mesh, further k-points of its own for the field's response): 3.3 min on 16 vCPUs (Intel Xeon).", "r²SCAN DFPT Raman tensors and χ⁽²⁾ with their ground state (44 atoms, 12 k-points, 3×3×3 k-mesh for the density and further k-points of its own for the field's response): 78 s on 16 vCPUs (Intel Xeon).", "Together these used 74 vCPU-minutes."]}}